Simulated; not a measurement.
{"material": "amorphous Ge₂₆Se₄₀Te₃₄", "family": "selector and phase-change alloys", "design": {"base": "Te", "second": "Se", "second_percent": 40, "third": "Ge", "third_percent": 26, "fourth": null, "fourth_percent": 0}, "nominal_atomic_percent": {"Ge": 26.0, "Se": 40.0, "Te": 34.0}, "method": "One cell of this glass, which learned potentials quenched from the melt and DFT then relaxed. One cell's values scatter about the glass's. The melts were cooled under a load, which was chosen to bring six trial glasses near their measured densities. So fast a quench leaves more disorder than a real glass has, and the composition may really crystallise or unmix. VASP then calculated the cells in r²SCAN+rVV10 at one k-point, without spin. A cell counts as relaxed if no force is over 0.15 eV/Å. A learned potential proposes how the ions follow a strain or a field, and directions in which it slides are pinned. That can leave one cell's modulus a fifth too high. The moduli are Voigt's averages, an upper bound. Neighbours are counted within 0.4 Å of the sum of their covalent radii but not across four-membered rings, and their means are over the atoms. The mean bond length averages each kind of bond's median. The formation energy is from the elements' crystals and molecules, whose runs had their own cutoff and k-meshes, with no correction. The electrons' responses are plain r²SCAN's. The spectrum is of independent electrons on a finer mesh, with the empty bands raised by HSE06's shift. Tauc's line is fitted where α is 100,000 to 400,000 per cm. The index is at 1550 nm, from that spectrum alone. The index leaves out the defects' absorption, below the Tauc gap or under 0.25 eV in r²SCAN. A nearly gapless cell's index can be a fifth from the others'.", "check_against_measurements": {"summary": "Against measurements on chalcogenide films and glasses, this method's mean error, and its root-mean-square error in a change, were: density 3% low and 4% (32 cases, and 1 with no value); Young's modulus 14% low and 20% (32 cases); index 7% high and 11% (18 cases); dielectric constant κ 4% high and 24% (8 cases, and 2 with no value); Tauc gap 22% low and 29% (27 cases). Over amorphous materials of all sorts, they were 1% high and 2% for 50 bond lengths, and 1% high and 13% for 53 coordination numbers. Between like materials the Tauc gap did no better than predicting no change. There were too few cases to judge dielectric constant κ. No formation energy or thermal conductivity was compared.", "properties": {"density": {"bar": "met", "least_change_taken_as_resolved": "10%"}, "Young's modulus": {"bar": "missed, with an error in a change of 20%, against a bar of 13% and 44% for predicting no change", "least_change_taken_as_resolved": "22%"}, "refractive index": {"bar": "missed, with an error in a change of 11%, against a bar of 3.5% and 22% for predicting no change", "least_change_taken_as_resolved": "13%"}, "mean bond length": {"bar": "missed, with an error in a change of 2.7% among films, against a bar of 2% and 22% for predicting no change", "least_change_taken_as_resolved": "4%"}, "mean coordination number": {"bar": "missed, with an error in a change of 13% (15% among films), against a bar of 10% and 69% for predicting no change", "least_change_taken_as_resolved": "17%"}}, "failed": {"Tauc gap, between like materials": "an error in a change of 29%, against a bar of 9% and 24% for predicting no change"}}, "atoms_in_the_cell": {"Ge": 26, "Se": 40, "Te": 34}, "density_g_per_cm3": 4.74, "youngs_modulus_gpa": 15.715, "mean_coordination": 2.54, "mean_bond_length_angstrom": 2.509, "formation_energy_ev_per_atom": -0.071, "bulk_modulus_gpa": 13.623, "shear_modulus_gpa": 6.008, "failures": [], "structure_from_the_learned_potential": {"cubic_cell_side_angstrom": 14.914, "positions_angstrom": {"Ge": [[4.398, 4.401, 3.239], [13.533, 5.96, 13.717], [3.707, 14.805, 11.415], [0.435, 11.54, 4.028], [5.217, 11.175, 0.262], [8.411, 5.505, 8.001], [11.814, 10.894, 3.867], [12.99, 2.134, 3.731], [10.97, 12.433, 12.608], [10.0, 1.18, 13.517], [14.283, 13.633, 12.299], [4.367, 14.238, 14.896], [2.712, 11.625, 6.702], [5.115, 6.435, 2.02], [4.83, 0.854, 3.234], [0.246, 11.095, 9.389], [6.27, 6.586, 5.442], [2.922, 9.667, 2.643], [1.366, 2.491, 4.442], [9.92, 9.406, 10.916], [11.673, 3.63, 11.441], [9.977, 1.997, 8.054], [8.228, 3.345, 12.536], [13.585, 9.854, 12.479], [5.338, 5.721, 13.51], [12.766, 4.974, 1.618]], "Se": [[4.673, 11.216, 2.634], [0.466, 11.456, 11.953], [12.065, 10.822, 13.993], [4.739, 4.748, 5.588], [2.149, 4.06, 2.738], [11.806, 9.969, 6.066], [9.744, 4.951, 11.723], [9.56, 14.67, 8.832], [8.663, 2.712, 14.783], [14.656, 4.466, 0.252], [12.313, 13.57, 11.01], [12.179, 2.061, 13.134], [9.087, 8.07, 12.635], [14.905, 1.196, 2.785], [5.147, 12.076, 6.776], [13.33, 12.684, 3.583], [9.415, 8.791, 8.636], [3.124, 14.818, 1.913], [2.029, 13.044, 4.821], [0.877, 10.623, 1.898], [8.475, 5.762, 5.63], [5.847, 2.788, 2.316], [11.463, 3.076, 2.177], [14.101, 14.183, 14.586], [6.508, 13.321, 0.391], [8.043, 3.238, 8.65], [3.184, 12.337, 14.094], [0.169, 9.633, 5.498], [10.433, 6.654, 8.655], [9.986, 2.187, 5.689], [3.266, 4.777, 14.125], [12.073, 9.035, 2.373], [13.425, 5.245, 11.459], [6.813, 5.863, 0.431], [6.226, 7.934, 3.487], [8.662, 1.217, 11.546], [4.51, 1.109, 13.331], [6.141, 4.185, 11.824], [9.205, 11.673, 11.199], [11.519, 6.244, 0.036]], "Te": [[2.669, 9.066, 5.239], [9.62, 8.247, 2.767], [5.831, 8.366, 7.249], [3.105, 3.437, 10.339], [9.204, 13.223, 6.731], [4.82, 0.978, 9.317], [1.434, 3.476, 8.16], [1.186, 0.891, 14.297], [8.596, 10.444, 1.532], [10.177, 13.816, 14.667], [6.879, 0.778, 5.912], [6.252, 6.411, 9.139], [4.031, 1.091, 5.691], [0.929, 0.682, 11.461], [14.738, 0.215, 8.456], [0.845, 7.218, 9.336], [6.928, 14.281, 3.481], [6.944, 9.48, 13.497], [9.636, 12.252, 3.433], [12.221, 2.953, 8.95], [1.798, 13.24, 8.812], [11.726, 12.081, 7.438], [2.242, 5.976, 7.23], [2.417, 9.474, 9.486], [5.851, 13.105, 8.986], [13.327, 6.305, 3.815], [13.965, 4.033, 5.314], [12.445, 9.151, 10.311], [3.022, 7.618, 1.07], [4.822, 8.043, 12.391], [0.15, 8.099, 13.712], [11.696, 0.376, 5.12], [2.199, 5.837, 11.901], [4.52, 12.294, 11.465]]}}, "structure_relaxed_by_dft": {"cubic_cell_side_angstrom": 14.87, "positions_angstrom": {"Ge": [[4.374, 4.468, 3.128], [13.448, 5.866, 13.597], [3.863, 14.754, 11.605], [0.357, 11.54, 4.039], [5.455, 11.098, 0.667], [8.459, 5.477, 7.954], [11.736, 10.769, 3.659], [12.833, 2.099, 3.682], [11.034, 12.351, 12.516], [10.054, 1.105, 13.452], [14.31, 13.608, 12.307], [4.433, 14.176, 0.245], [2.458, 11.676, 6.856], [5.189, 6.476, 1.943], [4.742, 0.905, 3.383], [0.342, 11.166, 9.474], [6.323, 6.568, 5.375], [3.017, 9.707, 2.794], [1.335, 2.565, 4.213], [9.986, 9.41, 10.734], [11.665, 3.556, 11.308], [9.845, 1.916, 7.943], [8.24, 3.266, 12.469], [13.579, 9.764, 12.438], [5.343, 5.647, 13.429], [12.631, 4.929, 1.556]], "Se": [[4.744, 11.268, 3.001], [0.514, 11.423, 12.077], [11.965, 10.628, 13.908], [4.745, 4.779, 5.466], [2.079, 4.314, 2.678], [11.701, 9.892, 5.898], [9.74, 4.873, 11.603], [9.469, 14.56, 8.812], [8.727, 2.667, 14.714], [14.523, 4.357, 0.209], [12.399, 13.521, 10.911], [12.231, 1.979, 12.975], [9.096, 7.999, 12.425], [14.756, 1.223, 2.665], [4.882, 12.33, 6.722], [13.211, 12.573, 3.312], [9.503, 8.756, 8.455], [3.054, 14.72, 2.089], [1.754, 13.152, 4.98], [1.047, 10.701, 1.928], [8.515, 5.678, 5.587], [5.711, 2.752, 2.211], [11.295, 3.068, 2.162], [14.044, 14.342, 14.543], [6.574, 13.389, 0.807], [8.001, 3.237, 8.669], [3.283, 12.257, 14.273], [0.041, 9.581, 5.44], [10.505, 6.624, 8.577], [9.742, 2.036, 5.574], [3.243, 4.72, 14.039], [12.003, 8.879, 2.185], [13.421, 5.166, 11.332], [6.861, 5.785, 0.362], [6.39, 7.906, 3.405], [8.671, 1.13, 11.503], [4.593, 1.102, 13.556], [6.167, 4.139, 11.733], [9.234, 11.65, 11.069], [11.402, 6.158, 14.79]], "Te": [[2.588, 9.073, 5.342], [9.57, 8.078, 2.636], [5.874, 8.392, 7.136], [3.212, 3.55, 10.181], [9.332, 13.015, 6.789], [5.166, 0.664, 9.429], [1.238, 3.579, 8.282], [1.304, 0.949, 14.269], [8.585, 10.265, 1.307], [10.223, 13.693, 14.61], [6.503, 1.073, 6.269], [6.365, 6.513, 9.094], [3.688, 1.409, 5.708], [1.171, 0.569, 11.436], [14.143, 0.403, 8.549], [0.868, 7.385, 9.257], [6.817, 14.357, 3.967], [7.05, 9.288, 13.28], [9.494, 12.044, 3.284], [12.101, 2.967, 8.746], [1.53, 13.563, 8.865], [11.966, 12.063, 7.149], [2.013, 5.991, 7.094], [2.523, 9.532, 9.749], [5.778, 12.836, 9.016], [13.228, 6.278, 3.748], [13.946, 3.975, 5.214], [12.526, 9.129, 10.189], [3.194, 7.834, 1.012], [4.829, 7.935, 12.221], [0.106, 7.989, 13.715], [11.506, 0.289, 4.987], [2.24, 5.673, 11.827], [4.418, 12.198, 11.782]]}}, "run_times": ["melt and quench on a learned NEP in LAMMPS, and an anneal on PET-MAD-S 1.6, 6 runs (100 atoms): 997 to 1,042 s each on 4 vCPUs (AMD EPYC).", "r²SCAN+rVV10 relaxation in VASP, 6 runs (100 atoms): 458 to 2,011 s each on 16 vCPUs (AMD EPYC, Intel Xeon).", "r²SCAN response to a field in VASP, with no result, 2 runs: 110 to 117 s each on 16 vCPUs (AMD EPYC).", "r²SCAN+rVV10 elastic constants in VASP, 6 runs (100 atoms): 1,005 to 2,499 s each on 16 vCPUs (AMD EPYC, Intel Xeon).", "HSE06 levels in VASP, 4 runs (100 atoms): 182 to 237 s each on 16 vCPUs (AMD EPYC, Intel Xeon).", "r²SCAN optical spectrum in VASP, 4 runs (100 atoms): 542 to 1,218 s each on 16 vCPUs (AMD EPYC, Intel Xeon).", "r²SCAN response to a field in VASP, 2 runs (100 atoms): 2,637 to 2,933 s each on 16 vCPUs (AMD EPYC, Intel Xeon).", "r²SCAN+rVV10 force constants in VASP, 2 runs (100 atoms): 879 to 1,123 s each on 16 vCPUs (AMD EPYC)."]}